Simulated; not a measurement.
{"series": "addition to dangling bonds, as the crystal changes (reaction: SiH₂(g) → SiH₂*; face: (001)-2×1; cover of the other sites: none; site: the two atoms of one dimer)", "what_changes": "the crystal", "about": "These values are gathered from the members' own records, and the series may have further members that aren't given here. A pair of members is compared in the methods that have both. The methods disagree on it if two put it in opposite orders, each by more than any stated margin, and it's otherwise too close to tell if one is within that margin. Signs are counted likewise. A percentage is null where the mean size is within the margin. Agreement between methods doesn't show that they're right.", "quantities": [{"quantity": "the largest rise on the whole way from the reactants to the products, any desorption included, in eV", "methods_and_checks": ["Plane-wave PAW DFT on slabs in the DFT code, with no zero-point terms. A learned potential proposed the structures, r²SCAN+rVV10 converged them, and any other method is a single point on those. This sort of step missed our check against measurements. Against the measured activation energy of acetylene's sticking on Si(001), with zero-point terms added and the lowest of our mechanisms, r²SCAN+rVV10 was 0.50 eV too low (311% of its size). On the same structures the error was 0.48 eV (302%) in HSE06-D3(BJ), 0.41 eV (255%) in rev-vdW-DF2, 0.01 eV (6%) in RPBE. An apparent activation energy of sticking is only a rough measure of the saddle's energy from the gas. RPBE has no dispersion term, so can put a state that dispersion binds, as it does a large adsorbed molecule, far too high. The methods' agreement is therefore also counted without it."], "members": [{"member": "Ge, at the two atoms of one dimer (bare Ge and bare Ge)", "note": "No saddle was found. Its own record lists a doubt.", "r²SCAN+rVV10": 0.0}, {"member": "Si, at the two atoms of one dimer (bare Si and bare Si)", "note": "No saddle was found. Its own record lists a doubt.", "r²SCAN+rVV10": 0.0}]}, {"quantity": "the reaction energy, in eV", "methods_and_checks": ["Plane-wave PAW DFT on slabs in the DFT code, with no zero-point terms. A learned potential proposed the structures, r²SCAN+rVV10 converged them, and any other method is a single point on those. This sort of step missed our check against measurements. Against the measured activation energy of acetylene's sticking on Si(001), with zero-point terms added and the lowest of our mechanisms, r²SCAN+rVV10 was 0.50 eV too low (311% of its size). On the same structures the error was 0.48 eV (302%) in HSE06-D3(BJ), 0.41 eV (255%) in rev-vdW-DF2, 0.01 eV (6%) in RPBE. An apparent activation energy of sticking is only a rough measure of the saddle's energy from the gas. RPBE has no dispersion term, so can put a state that dispersion binds, as it does a large adsorbed molecule, far too high. The methods' agreement is therefore also counted without it."], "members": [{"member": "Ge, at the two atoms of one dimer (bare Ge and bare Ge)", "note": "Its own record lists a doubt.", "r²SCAN+rVV10": -3.17, "HSE06-D3(BJ)": -3.1, "rev-vdW-DF2": -2.64, "RPBE": -2.31}, {"member": "Si, at the two atoms of one dimer (bare Si and bare Si)", "note": "Its own record lists a doubt.", "r²SCAN+rVV10": -3.72, "HSE06-D3(BJ)": -3.66, "rev-vdW-DF2": -3.29, "RPBE": -2.97}], "agreement": {"margin": 0.03, "all methods but RPBE": {"on_each_member's_sign": {"agree": 2, "disagree": 0}, "on_each_pair's_order": {"agree": 1, "disagree": 0}}, "all methods": {"on_each_member's_sign": {"agree": 2, "disagree": 0}, "on_each_pair's_order": {"agree": 1, "disagree": 0}}, "HSE06-D3(BJ) against r²SCAN+rVV10": {"on_each_member's_sign": {"agree": 2, "disagree": 0}, "on_each_pair's_order": {"agree": 1, "disagree": 0}, "mean_difference": 0.065, "mean_absolute_difference_as_percent_of_the_mean_size": 1.9, "mean_absolute_difference_in_changes_between_members_as_percent_of_their_mean_size": 1.8}, "rev-vdW-DF2 against r²SCAN+rVV10": {"on_each_member's_sign": {"agree": 2, "disagree": 0}, "on_each_pair's_order": {"agree": 1, "disagree": 0}, "mean_difference": 0.48, "mean_absolute_difference_as_percent_of_the_mean_size": 13.9, "mean_absolute_difference_in_changes_between_members_as_percent_of_their_mean_size": 18.2}, "RPBE against r²SCAN+rVV10": {"on_each_member's_sign": {"agree": 2, "disagree": 0}, "on_each_pair's_order": {"agree": 1, "disagree": 0}, "mean_difference": 0.805, "mean_absolute_difference_as_percent_of_the_mean_size": 23.4, "mean_absolute_difference_in_changes_between_members_as_percent_of_their_mean_size": 20.0}}}]}